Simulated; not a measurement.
{"formula": "NiSi", "space_group": "Pnma", "property": "a structure, formation energy and energy above competing phases from up to four learned potentials", "method": {"name": "a look by learned potentials, starting from the crystal as relaxed in r²SCAN", "program": "UPET 0.3.1; MACE 0.3.16; ASE 3.30", "run_in": "the learned potential PET-OMATPES", "as_run": ["Learned potentials relaxed the crystal again, with its symmetry kept, so the structure and all values here come from their relaxations and not from DFT's. They give no moments and no gap. This is PET-OMATPES's structure."], "in_general": "Up to four learned potentials, and not DFT, relax the crystal, its elements and its likeliest competing phases: PET-MAD 1.6 and PET-OMATPES, which learned r²SCAN, and PET-OMat and MACE-MPA-0, which learned PBE. The first that suits it gives the values. None has dispersion or tells magnetic orders apart. For nine in ten dense, nonmagnetic crystals, volume was within 1% of r²SCAN's, and energy above competing phases within 25 meV per atom. ASE relaxes each structure, and our own scripts compare their energies. A gas is taken as a solid, with a fixed correction to r²SCAN's gas in the potentials that learned that functional."}, "notes": ["potential | learned from | space group | volume (Å³ per atom) | formation energy (eV per atom) | height above the lowest mixture (meV per atom) | height above the formula's lowest other listed structure (meV per atom)", "Fixed settings of the potentials' relaxations of a crystal and its competing phases, unless a run says otherwise: BFGS moves the atoms and the cell together, in steps of up to 0.15 Å, until the forces are under 0.003 eV/Å or ten energies in a row lie within 0.04 meV per atom. It stops after 300 steps, or fewer in a cell of over 20 atoms, and has then settled only if its energy moved by under 2 meV per atom in the last fifth of those steps."], "structure": {"cell": {"a": 5.105, "b": 3.353, "c": 5.559}, "sites": [["Ni", "4c", 0.0079, 0.25, 0.1888], ["Si", "4c", 0.1787, 0.25, 0.584]], "relaxed_in": "r²SCAN", "starting_structure": "a measured one from the Crystallography Open Database"}, "values": {"volume_in_a_learned_potential_at_its_own_relaxed_structure_in_Å³_per_atom": 11.89, "formation_energy_in_a_learned_potential_at_its_own_relaxed_structures_in_eV_per_atom": -0.465, "energy_above_competing_phases_in_a_learned_potential_at_its_own_relaxed_structures_in_meV_per_atom": -33}, "notes_on_the_results": {"notes": ["Learned potentials relaxed the crystal again, with its symmetry kept, so the structure and all values here come from their relaxations and not from DFT's. They give no moments and no gap. This is PET-OMATPES's structure.", "Relaxed NiSi: space group Pnma, 8 atoms in the primitive cell, 11.89 Å³ per atom, 6.06 g/cm³", "{\"group\": \"Pnma\", \"cell\": {\"a\": 5.143, \"b\": 3.312, \"c\": 5.586}, \"sites\": [[\"Ni\", \"4c\", 0.0074, 0.25, 0.1887], [\"Si\", \"4c\", 0.1787, 0.25, 0.5811]]}", "Neighbours: Ni has 6 Si at 2.26 to 2.39 Å and 4 Ni (2 at 2.66 and 2 at 2.68 Å). Si has 6 Ni at 2.26 to 2.39 Å and 2 Si at 2.63 Å.", "PET-OMATPES | r²SCAN | Pnma | 11.89 | −0.465 | −33 | −27", "PET-OMat | PBE | Pnma | 12.12 | −0.478 | −28 | −21", "MACE-MPA-0 | PBE | Pnma | 12.08 | −0.511 | −50 | −40", "Each potential's energies are on its own scale. It relaxed the elements too, and the listed phases that were likeliest to compete: 12 compounds of other formulas and one other structure of this formula. In PET-OMATPES the energy above these competing phases is −33 meV per atom, which is the height above the mixture.", "PET-MAD is left out, since it learned from calculations without spin. Given the above, the following numbers count as no result, and can be far off. PET-MAD gave a volume of 11.93 Å³ per atom, a formation energy of −0.534 eV per atom, a height of −32 meV per atom above the lowest mixture and a height of −13 meV per atom above the formula's lowest other listed structure.", "In PET-OMATPES, the lowest mixture is 50% Ni₂Si (structure by analogy, space group P-62m) and 50% NiSi₂ (from the Materials Project, space group Fm-3m), by atoms. In PET-OMat, it is 50% Ni₂Si (from the Materials Project, space group Pnma) and 50% NiSi₂ (from the Materials Project, space group Fm-3m), by atoms. In MACE-MPA-0, it is 50% Ni₂Si₃ (structure by analogy, space group P6_3/mmc) and 50% Ni₃Si₂ (from the Materials Project, space group Cmcm), by atoms. In PET-MAD, it is 62% Ni₃Si₂ (from the Materials Project, space group Cmcm) and 38% NiSi₂ (from the Materials Project, space group Fm-3m), by atoms. In each potential, the formula's lowest other listed structure is NiSi (structure by analogy, space group Pbam).", "Relaxing the crystal took 16 steps in PET-OMATPES (from PET-OMat's result), 18 steps in PET-OMat and 18 steps in MACE-MPA-0."]}, "run_times": {"this_calculation": ["The learned potentials MACE-MPA-0, PET-MAD, PET-OMat and PET-OMATPES, relaxation in each, 18 runs: from 20 s (3 atoms) to 64 s (31 atoms) on 4 vCPUs (AMD EPYC), summing to 11 min."]}}